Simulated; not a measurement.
{"formula": "Ru3Rh5", "space_group": "Pmm2", "property": "plasma frequency and Fermi velocity", "method": {"name": "r²SCAN", "program": "The DFT code and BoltzTraP2 26.3.1", "known_error": "In our tests on 28 metals, its plasma frequencies missed the measured ones by 13% in the median and were mostly too high, most of all in the magnets Fe and FeSn, at 1.7 and 2.6 times the measured."}, "notes": ["BoltzTraP2 interpolated the bands from 2123 irreducible k-points. The sums over the Fermi surface are at 300 K, without spin–orbit coupling. The plasma frequency is Drude's, unscreened. All electrons are taken to have one mean free path λ, which isn't calculated. Correlations that make electrons heavier are left out."], "structure": {"cell": {"a": 2.704, "b": 4.294, "c": 9.4}, "sites": [["Ru", "1a", 0, 0, 0], ["Ru", "1b", 0, 0.5, 0.1612], ["Ru", "1c", 0.5, 0, 0.2432], ["Rh", "1a", 0, 0, 0.4937], ["Rh", "1b", 0, 0.5, 0.6609], ["Rh", "1c", 0.5, 0, 0.7489], ["Rh", "1d", 0.5, 0.5, 0.4081], ["Rh", "1d", 0.5, 0.5, 0.9151]], "relaxed_in": "r²SCAN", "starting_structure": "a calculated one from the Alexandria database"}, "values": {"plasma_frequency_eV": 5.82, "rms_fermi_velocity_1e5_m_per_s": 3.93, "resistivity_times_mean_free_path_1e-16_ohm_m2": 6.45, "lowest_plasma_frequency_eV": 4.89, "highest_plasma_frequency_eV": 6.54, "resistivity_times_mean_free_path_along_best_axis_1e-16_ohm_m2": 5.25, "resistivity_times_mean_free_path_along_worst_axis_1e-16_ohm_m2": 10.6}, "ground_state": {"method": "r²SCAN", "program": "dft", "energy_above_hull_meV_per_atom": 19, "magnetic_order": "none"}, "notes_on_the_results": {"notes": ["The plasma frequency is 6.54 eV along a, 5.92 along b and 4.89 along c, with a root mean square of 5.82. On their own k-mesh, these sums have 1.14 states per eV and atom at the Fermi level.", "The resistivity times λ is 5.25 × 10⁻¹⁶ Ω m² along a, 5.54 along b and 10.6 along c, with a harmonic mean of 6.45."]}, "run_times": {"this_property": ["r²SCAN single point with band energies (8 atoms, 396 k-points, bands at 138 k-points): 33 s on 4 vCPUs (AMD EPYC).", "r²SCAN single point with band energies, 8 runs (8 atoms, 396 k-points): from 13 s (bands at 322 k-points) to 29 s (bands at 800 k-points) on 16 vCPUs (AMD EPYC), summing to 2.4 min.", "BoltzTraP2, band interpolation and Boltzmann transport, 4 runs (8 atoms): from 7 s (13 bands, 138 irreducible k-points) to 41 s (14 bands, 2,123 irreducible k-points) on 4 vCPUs (AMD EPYC), summing to 73 s.", "Together these used 46 vCPU-minutes."]}}